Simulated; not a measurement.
{"formula": "CsRb2Bi", "space_group": "Fm-3m", "property": "Bader charges", "method": {"name": "r²SCAN+rVV10, with Bader's analysis of the density", "program": "our DFT code", "known_error": "In our tests on over 100 crystals, our DFT code's and VASP's mean charges of an element differed by 0.01 e in the median, and by about 0.3 e at most, in perchlorates, where our DFT code's match a calculation with all the electrons."}, "notes": ["A Bader charge is not an oxidation state: in a salt it's usually smaller, and in an alloy it also counts how the atoms share the space.", "Our own script averages the atoms' charges, and gives any maximum of the density on a bond between two like atoms of a non-metal or metalloid to those atoms.", "The values leave out spin–orbit coupling.", "The remaining notes are on the crystal's structure and ground state.", "The ground state's two gaps alone don't show whether spin–orbit coupling has inverted the bands.", "Without spin–orbit coupling, the gap in r²SCAN+rVV10 of a compound of Pb, Bi or Po can be far wider than the real one, as it is in PbTe and Bi₂Te₃.", "With spin–orbit coupling a gap in r²SCAN+rVV10 is usually too narrow, unless the bands are inverted, so it needn't be nearer the real one than the gap without."], "structure": {"cell": {"a": 8.95}, "sites": [["Cs", "4a", 0, 0, 0], ["Rb", "8c", 0.25, 0.25, 0.25], ["Bi", "4b", 0.5, 0.5, 0.5]], "relaxed_in": "r²SCAN+rVV10", "starting_structure": "a calculated one from the Materials Project"}, "values": {"mean_charges_e": {"Cs": 0.63, "Rb": 0.66, "Bi": -1.95}, "mean_basin_volumes_Å3": {"Cs": 42.3, "Rb": 31.3, "Bi": 74.3}}, "ground_state": {"method": "r²SCAN+rVV10", "program": "our DFT code", "energy_above_hull_meV_per_atom": 0, "magnetic_order": "none"}, "run_times": {"this_property": ["Our DFT code, r²SCAN+rVV10 single point with Bader charges (4 atoms, 6×6×6 k-mesh): 13 s on 4 vCPUs (Intel Xeon)."]}}